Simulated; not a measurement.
{"formula": "Ba4Zr3TiO12", "space_group": "I4mm", "property": "barrier to an ion's migration", "of": {"ion": "Ba", "charge": 2, "mechanism": "interstitial", "path": "the easiest"}, "method": {"name": "HSE06 in a supercell, on paths from nudged elastic bands in the learned potential PET-MAD", "program": "The DFT code, with UPET 0.3.1 and ASE 3.30 for the paths", "known_error": "In our tests on 21 barriers of charged defects in insulators, nearly all of them vacancies, HSE06 missed the measured one by 0.16 eV on average and was too low in 17, where r²SCAN missed by 0.13 eV."}, "notes": ["The barrier is the least energy, above the lowest form of one isolated interstitial, at which the hops that were found join into an endless path. The energy to make the interstitial, its binding to other defects, and zero-point motion are left out.", "The supercell has 80 atoms and repeats every 11.7 Å, with the crystal's lattice held. The interstitial is made by adding Ba²⁺, against a uniform background charge, so no polaron goes with it. The lattice is r²SCAN's, and HSE06's own could give another barrier. The potential has no notion of charge, so its own energies may be those of another charge.", "The potential's own values, the hops' lengths and the size corrections come from structures that the learned potential PET-MAD relaxed and DFT didn't. The potential was trained on r²SCAN, and has no notion of charge.", "Each energy has its own size correction, for the strain between the defect and its periodic copies, which the potential finds in a cell of 320 atoms.", "HSE06 samples the supercell's whole zone with one special k-point.", "The limiting hop is that of DFT's path, and needn't be the one that sets the potential's own barrier.", "Fixed settings of the search for hops, unless a run says otherwise: BFGS relaxes the defect's forms to 0.015 eV/Å or for 150 steps, whichever comes first. A band starts with 5 to 9 images between its ends, and has springs of 1 eV/Å² and the improved tangent. FIRE moves it to 0.3 eV/Å or for 25 steps, and then, with its top image climbing and looser limits for the others, to 0.04 eV/Å or for 80 steps. A band that passes a resting place is split there. A top image that hasn't settled is then moved on its own, by BFGS. A hop is given up if its ends relax to other places, if over 0.12 eV/Å is left on its top image, or if an atom jumps over 2.2 Å between images. In a larger cell BFGS relaxes each form and saddle to 0.01 eV/Å or for 110 steps, with a saddle kept from moving along its band. Any band still running 120 minutes into the search is stopped, and so is any relaxation at 180 minutes.", "Fixed settings of DFT's correction of a hop: it takes up to 10 quasi-Newton steps, which start from the potential's force constants and move no atom over 0.2 Å. They end once the next is predicted to change the energy by under 0.02 eV, or 0.06 after the last that is allowed, and that change is added. A saddle whose first forces reach 0.15 eV/Å (rms) is also tested by a step off it, if any step is left. HSE06 takes its own such steps after the semilocal functional's, from that one's geometry and force constants wherever it has settled the cell.", "The remaining notes are on the crystal's structure and ground state.", "In a wide-gap oxide of Ti, V, Nb, Ta, Mo or W, the gap in r²SCAN is typically 0 to 15% below the measured edge of absorption, by our tests."], "caution": "Some of these results are doubtful; see the notes after them.", "values": {"barrier_eV": 0.16, "path_crosses_the_crystal": "along c", "hops_calculated_in_DFT": [{"between": "form D and form D", "atoms_move_by_Å": [1.56, 1.38, 1.37], "saddle_above_the_lowest_form_eV": 0.16}, {"between": "form B and form C", "length_Å": 1.34, "saddle_above_the_lowest_form_eV": 0.19}, {"between": "form A and form C", "atoms_move_by_Å": [1.41, 0.87], "saddle_above_the_lowest_form_eV": 0.19}], "energy_above_the_lowest_form_eV": {"form B": 0.0, "form A": 0.0, "form C": 0.07, "form D": 0.16}, "size_correction_in_the_barrier_eV": 0.04, "by_the_learned_potential_alone": {"barrier_eV": 0.11, "energies_along_the_limiting_hop_without_size_correction_eV": [0.06, 0.07, 0.07, 0.07, 0.08, 0.08, 0.06], "limiting_hop_bows_by_Å": 0.3}}, "structure": {"cell": {"a": 8.302, "c": 8.323}, "sites": [["Ba", "8c", 0.2495, 0.2495, 0], ["Zr", "2a", 0, 0, 0.2465], ["Zr", "4b", 0, 0.5, 0.2521], ["Ti", "2a", 0, 0, 0.7446], ["O", "2a", 0, 0, -0.0012], ["O", "2a", 0, 0, 0.5141], ["O", "4b", 0, 0.5, 0.0032], ["O", "8d", 0.2421, 0, 0.7533], ["O", "8d", 0.25, 0, 0.2558]], "relaxed_in": "r²SCAN", "starting_structure": "an ordered model of a disordered alloy, made by putting other elements into a structure from the Materials Project or the Crystallography Open Database and relaxing it with the learned potential PET-OMat"}, "ground_state": {"method": "r²SCAN", "program": "dft", "energy_above_hull_meV_per_atom": 10, "magnetic_order": "none"}, "notes_on_the_results": {"notes": ["As the potential relaxes it, without DFT, the interstitial can rest in several forms. Form A is at (0.00, 0.18, 0.94), with 4 O at 2.28 to 2.61 Å and 1 Ti at 2.73 Å. Form B, which is 0.01 eV higher, is at (0.31, 0.50, 0.07), with 4 O at 2.28 to 2.61 Å and 1 Ti at 2.74 Å. Form C, which is 0.01 eV lower, is a pair of Ba atoms 2.75 Å apart, in place of one on a site of Ba. Form D, which is 0.09 eV higher, is a pair of Ba atoms 2.75 Å apart, in place of one on a site of Ba.", "The limiting hop is nearly flat, with its middle a little below its ends, so the barrier is the interstitial's own energy at those, above its lowest form.", "Where the potential has the limiting hop's saddle, the Ba that moves farthest has 5 O at 2.27 to 2.65 Å and 1 Ti at 2.77 Å (of the other atoms the nearest is Ba, at 2.82 Å). If its nearest O at the saddle had stayed where they are in the perfect crystal, they would be 1.65 to 2.76 Å away.", "For comparison, r²SCAN by the DFT code puts the limiting saddle 0.10 eV above the same form of the interstitial, with the same correction for the cell's size, where HSE06 has 0.11.", "On the interstitial as r²SCAN had relaxed it, HSE06 found forces of 0.09 eV/Å (rms), and took 1 step, which moved atoms by up to 0.07 Å. On the saddle as r²SCAN had relaxed it, HSE06 found forces of 0.09 eV/Å (rms), and took 1 step, which moved atoms by up to 0.07 Å.", "HSE06's barrier was sought only for the easiest path. In the semilocal functional, the easiest path takes 0.11 eV, and joining hops into one network in all three directions takes 0.42 eV, by a calculation that rests partly on structures which only the potential relaxed.", "In the supercell the potential has 0.02 eV for the saddle that limits its own easiest path, and on the same structures, with no atom moved, a second potential, PET-OMat, has −0.01 eV.", "The search follows a limited number of forms and hops, and can miss a lower path. Of 27 candidate hops, 15 were followed to a saddle, and 3 of those proved to be several hops in a row."]}, "run_times": {"this_property": ["HSE06 single point, 17 runs: from 18 s (20 atoms, 16 k-points) to 61 s (81 atoms, 1 k-point, charged cell) on 16 vCPUs (AMD EPYC), summing to 14 min.", "r²SCAN single point, 15 runs: from 10 s (20 atoms, 16 k-points) to 42 s (81 atoms, 1 k-point, charged cell) on 4 vCPUs (AMD EPYC), summing to 6.7 min.", "The learned potential PET-MAD, relaxations and nudged elastic bands for an interstitial's hops (81 atoms, at least 15 paths, minima and saddles relaxed again with 321 atoms): 65 min on 16 vCPUs (AMD EPYC).", "The learned potential PET-MAD, finite-difference Hessian to precondition DFT's steps, 7 runs (81 atoms): 81 s to 1.7 min each on 4 vCPUs, summing to 11 min.", "Together these used 22 vCPU-hours."]}}